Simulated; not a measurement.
{"formula": "Cu2InAlS4", "space_group": "I-42m", "property": "point defect", "of": {"defect": "Al on In's site"}, "method": {"name": "HSE06 supercell at one k-point, with the atoms held where r²SCAN left them after a search in PBEsol, and corrected for its size", "program": "VASP 6.6.1, with our DFT code for the band gap and the permittivities, and pydefect 0.10.1 for the correction", "known_error": "This sort of defect wasn't checked systematically, but donors' levels deeper than 0.1 eV were 0.3 eV from measured ones on average, and anion vacancies' 0.5 eV."}, "notes": ["Charges from +2 to −2 were calculated, in a supercell of 48 atoms whose images lie 10.1 Å apart. There, at one mean-value k-point, away from Γ, VASP relaxed twelve defect structures with PBEsol, and then, with r²SCAN, the best at each charge that the defect held. A relaxation stops, often at its first step in the second functional, once it is predicted to gain under 4 meV more in the first or 8 meV in the second, and that gain is counted. One that runs out of steps may have up to 50 meV left. The size correction (after Kumagai and Oba) uses a static permittivity of 8.7 to 9.8 by axis.", "VASP then ran HSE06 on one of the defect's structures and on the perfect cell, with the atoms held. Those are the states that were stable in r²SCAN or might become so, and the hybrid hasn't tested any other charge. The valence-band top is the perfect cell's highest level, moved by r²SCAN's step from its k-point to the true top, and the gap of 1.8 eV is HSE06's by our DFT code.", "An electron that might trap itself beside it wasn't sought. Only the nearest neighbours are listed, so longer bonds may be left out.", "The remaining notes are on the crystal's structure and ground state.", "r²SCAN puts Cu's and Ag's filled d levels too high, so such a compound's gap is typically 0.6 to 1.1 eV too narrow, and can close."], "structure": {"cell": {"a": 5.416, "c": 10.739}, "sites": [["Cu", "4d", 0, 0.5, 0.25], ["In", "2a", 0, 0, 0], ["Al", "2b", 0, 0, 0.5], ["S", "8i", 0.2325, 0.2325, 0.3689]], "relaxed_in": "r²SCAN", "starting_structure": "a calculated one from the Alexandria database"}, "values": {"host_band_gap_eV": 1.76, "stable_charges": [0], "transition_levels": []}, "ground_state": {"method": "r²SCAN", "program": "our DFT code", "energy_above_hull_meV_per_atom": 4, "magnetic_order": "none"}, "notes_on_the_results": {"notes": ["The defect is neutral at every Fermi level, with no level found in the gap. No positive state was found to be stable in the gap. No negative state was found to be stable in the gap.", "Counting from the valence-band top, the study from r²SCAN's energies, in the same gap, has no level in the gap.", "At a charge of 0, it has 4 S at 2.29 Å, where In had 4 S at 2.49 Å."]}, "run_times": {"this_property": ["Our DFT code, r²SCAN single point (8 atoms, 75 k-points): 8 s on 4 vCPUs (AMD EPYC).", "Our DFT code, HSE06 single point with band energies (8 atoms, 5×5×5 k-mesh, bands at 1 k-point): 44 s on 16 vCPUs (AMD EPYC).", "Our DFT code, r²SCAN single point with band energies (8 atoms, 147 k-points, bands at 4 k-points): 9 s on 4 vCPUs (AMD EPYC).", "Our DFT code, r²SCAN DFPT Γ-point phonons, permittivity and Born charges with their ground state (8 atoms, 147 k-points, 9×9×9 k-mesh for the density and further k-points of its own for the field's response): 49 s on 16 vCPUs (AMD EPYC).", "pydefect, finite-size charge corrections, 11 runs: 2 to 3 s each on 4 vCPUs (AMD EPYC), summing to 25 s.", "Its runs, timed or not, include those on the perfect crystal, and the semilocal search for the defect's structures."]}}